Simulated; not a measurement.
{"material": "amorphous SiO₂/largely crystalline HfO₂ with an oxide layer of P", "family": "dipole layers between amorphous silica and largely crystalline hafnia", "design": {"dopant": "P", "codopant": null, "share": 50}, "added_cations_1e14_per_cm2": {"P": 7.26}, "method": "Learned potentials made this structure. NEP89 quenched the two films, and PET-MAD relaxed them, and then, with every mass set to 25 u, melted the middle of the stack at 5000 K, held it at 3200 K for 4.5 ps, cooled it to 1400 K in 9 ps and then to 100 K, and relaxed it. r²SCAN at 500 eV (PAW, Γ point, dipole correction) then relaxed it for up to 12 steps, towards 0.12 eV/Å. Atoms tagged 0 stayed where the potentials put them, and those tagged 2 moved as one body. The undoped stacks' and crystalline oxides' values were calculated beforehand in the DFT code, with the same PAW files. A threshold shift is the vacuum step of a blank, which is the same stack with a layer of HfO₂, less this stack's. In trials with P alone, no chain of bonds joined the silica to the hafnia in 3 of 16 cells. The shift of such a cell is that of two separate faces with the oxide between them, and not of a bonded gate stack.", "check_against_measurements": "This method missed its check: for six elements, differences between mean shifts were 0.32 V off, where 0.25 was allowed and predicting no change gives 0.44. That supports a large change's direction, and not its size. The other quantities are unchecked. No measured shift was compared for P.", "limits": "There is no silicon channel, gate metal or fixed charge, and the layer was put at the interface by hand. The potentials have no explicit long-range electrostatics. PET-MAD's energies favour large dipoles more than r²SCAN's do, so it probably exaggerates differences between layers. The slab's free faces can set its gap. The melt's height is fixed by an assumed volume for each oxide, which the added thickness mostly repeats.", "note": "This is one small glass. Its step scatters from glass to glass by 0.6 to 1.2 V, depending on the layer, so only the mean of many is a prediction. A state's shares are as the DFT code divides it among the atoms, and another division would give other shares.", "zero_of_the_shifts": "The blank only adds HfO₂ to HfO₂, which should shift nothing, yet its vacuum step lies 0.26 ± 0.05 V from that of the stack with no layer, for an unknown cause. So the zero of these shifts is unsure by about that much, and those from the blank were mostly more negative than the measured ones.", "threshold_shift_of_all_cells_V": {"mean": -0.386, "standard_error": 0.126, "cells": 123, "mean_from_the_stack_with_no_layer": -0.117}, "r2SCAN": {"vacuum_step_hafnia_less_silica_eV": -0.52, "slab_gap_eV": 4.068, "highest_filled_state_shares": {"O": 0.95, "Si": 0.0, "Hf": 0.05, "P": 0.0}, "lowest_empty_state_shares": {"O": 0.42, "Si": 0.0, "Hf": 0.57, "P": 0.0}, "threshold_shift_V": -0.651, "largest_force_left_eV_per_angstrom": 0.273, "dopants": {"P": {"effective_coordination_number": 3.91, "oxygen_bond_angstrom": 1.532, "share_of_its_oxygens_on_Si": 0.1, "share_of_its_oxygens_on_Hf": 0.72}}, "Si_O_Si_bridges": 46, "oxygens_on_one_Si": 4, "O_O_bonds": 0}, "structure_from_the_learned_potentials": {"cell_angstrom": [10.5, 10.5, 30.0], "elements": "O O O O O Si Si O O O O O O O Si O O Si O O O Si Si Si Si O O Si O O O Si O Si O O O O O O O Si O O O Si O Si O O Si Si O O Si O Si O O Si Si O O O Si O Si O O Si O Si Hf Hf Hf Hf Hf O O O O Hf O O Hf O Hf Hf Hf O O O O Hf O Hf O O O O O O O O O O O O O O O Hf Hf O Hf O Hf O O O Hf O Hf O O O O Hf O Hf O Hf Hf Hf O O O O O O O O O Hf P O O O O O O P O O O P O O O O O P P O O O P P P O O O", "tags": "1110111100111110000111101000101100000110110110000100000100101100011000012121212121222121221112221112222122112112122122121111221111112122122122111111111111111111111111111111", "positions_angstrom": [[1.95, 10.277, 13.522], [2.49, 7.401, 10.148], [2.193, 4.495, 9.861], [6.349, 4.383, 5.613], [6.831, 8.946, 9.206], [3.314, 7.081, 11.514], [2.06, 4.346, 11.476], [6.439, 6.408, 9.12], [3.03, 7.819, 5.965], [0.044, 4.913, 8.343], [0.041, 0.449, 9.548], [8.172, 3.584, 11.954], [8.09, 0.542, 10.302], [5.899, 4.755, 11.177], [2.848, 9.897, 12.155], [4.617, 9.996, 6.133], [5.6, 1.878, 5.619], [1.66, 4.864, 8.399], [2.139, 3.711, 7.367], [2.714, 5.704, 12.103], [8.245, 7.969, 16.126], [6.706, 3.363, 11.28], [2.457, 8.797, 9.318], [7.954, 4.515, 5.877], [6.179, 6.241, 10.702], [3.749, 8.804, 8.314], [10.024, 2.492, 7.299], [2.183, 3.877, 5.746], [6.683, 2.841, 9.728], [4.959, 3.397, 7.692], [3.944, 0.579, 12.162], [9.746, 3.228, 12.357], [3.728, 3.622, 5.316], [8.817, 10.15, 6.013], [9.662, 0.844, 5.281], [1.021, 2.878, 5.151], [1.15, 9.013, 8.312], [5.667, 2.445, 12.127], [7.599, 6.586, 11.469], [2.187, 6.271, 7.804], [0.474, 4.171, 11.828], [4.171, 2.066, 11.574], [5.723, 0.973, 8.092], [9.306, 8.676, 9.817], [2.378, 9.883, 10.568], [6.803, 7.678, 8.164], [1.872, 5.429, 5.338], [10.202, 9.527, 8.795], [5.679, 7.827, 6.995], [7.549, 7.486, 13.784], [5.149, 3.364, 6.064], [10.038, 2.383, 5.671], [9.385, 9.998, 7.514], [8.171, 4.303, 7.492], [5.798, 0.552, 6.51], [4.21, 2.088, 9.941], [9.48, 3.697, 8.24], [8.848, 3.365, 5.131], [9.982, 1.726, 11.78], [4.233, 8.568, 6.8], [7.93, 9.439, 10.285], [9.315, 2.892, 9.627], [7.244, 10.468, 6.13], [8.555, 5.945, 5.36], [9.135, 7.288, 6.08], [2.952, 3.074, 11.978], [5.392, 2.351, 8.867], [8.223, 7.359, 7.439], [0.26, 7.228, 6.257], [1.817, 6.752, 6.293], [8.934, 8.699, 5.278], [9.491, 1.405, 10.276], [0.883, 1.392, 24.433], [2.765, 4.82, 20.378], [3.477, 3.142, 23.348], [10.039, 8.663, 20.713], [8.725, 6.642, 23.325], [4.18, 1.283, 18.726], [2.361, 4.89, 23.053], [0.851, 6.865, 17.148], [7.606, 4.892, 23.04], [6.25, 3.938, 19.058], [4.848, 3.146, 24.822], [7.29, 10.136, 24.858], [6.142, 1.39, 24.444], [6.198, 2.367, 20.542], [3.478, 6.643, 23.345], [9.393, 3.773, 15.704], [8.723, 10.141, 23.324], [2.034, 3.139, 24.869], [0.903, 3.808, 20.678], [0.952, 10.214, 20.827], [2.094, 5.124, 18.47], [6.142, 4.891, 24.442], [10.092, 3.141, 24.8], [0.887, 4.889, 24.435], [9.61, 1.296, 19.273], [4.55, 4.626, 19.611], [9.868, 3.226, 13.955], [4.887, 1.398, 22.863], [4.888, 8.392, 22.861], [7.291, 6.642, 24.856], [2.033, 6.642, 24.862], [4.543, 6.656, 17.29], [7.607, 8.391, 23.037], [10.134, 1.395, 22.843], [6.932, 10.214, 19.309], [9.063, 2.842, 21.168], [10.135, 8.396, 22.845], [9.446, 8.784, 18.707], [7.722, 4.781, 19.868], [6.144, 8.389, 24.44], [7.704, 9.134, 17.842], [7.29, 3.143, 24.858], [0.886, 8.393, 24.433], [2.965, 6.656, 21.178], [3.476, 10.145, 23.344], [4.846, 10.145, 24.816], [1.335, 1.857, 18.851], [2.032, 10.142, 24.866], [0.897, 8.767, 17.678], [5.392, 9.061, 17.379], [4.4, 1.468, 20.634], [3.67, 10.186, 21.197], [10.093, 6.643, 24.799], [4.847, 6.643, 24.821], [3.255, 2.952, 21.212], [2.841, 8.569, 20.323], [6.737, 7.355, 18.401], [0.46, 1.764, 20.873], [9.262, 6.766, 21.159], [9.565, 4.868, 20.567], [8.724, 3.142, 23.325], [7.789, 1.188, 20.213], [2.359, 1.394, 23.05], [10.135, 4.89, 22.847], [7.184, 2.216, 18.179], [2.362, 8.395, 23.052], [4.885, 4.896, 22.862], [8.756, 10.212, 21.24], [10.091, 10.147, 24.798], [7.606, 1.391, 23.047], [4.528, 7.856, 19.46], [4.005, 0.181, 17.079], [0.817, 5.438, 17.683], [1.093, 7.871, 19.653], [10.111, 5.238, 18.632], [7.828, 0.309, 16.692], [3.215, 8.359, 12.501], [7.709, 8.974, 11.846], [7.653, 2.662, 15.78], [8.316, 7.615, 12.39], [4.909, 7.079, 11.181], [9.982, 2.462, 17.126], [5.587, 1.332, 16.389], [7.727, 6.889, 15.228], [8.517, 5.604, 15.249], [6.22, 6.59, 15.511], [4.259, 4.981, 15.395], [2.712, 9.389, 18.287], [6.14, 4.714, 17.155], [5.283, 7.731, 18.174], [0.112, 1.456, 18.043], [9.754, 7.486, 12.513], [1.279, 9.045, 15.628], [0.603, 4.6, 16.422], [7.045, 1.628, 16.722], [2.324, 9.988, 15.032], [5.228, 5.576, 16.288], [3.739, 9.452, 15.261], [2.417, 0.8, 15.892], [0.186, 0.14, 17.335]]}, "structure_after_r2SCAN": {"cell_angstrom": [10.5, 10.5, 30.0], "elements": "O O O O O Si Si O O O O O O O Si O O Si O O O Si Si Si Si O O Si O O O Si O Si O O O O O O O Si O O O Si O Si O O Si Si O O Si O Si O O Si Si O O O Si O Si O O Si O Si Hf Hf Hf Hf Hf O O O O Hf O O Hf O Hf Hf Hf O O O O Hf O Hf O O O O O O O O O O O O O O O Hf Hf O Hf O Hf O O O Hf O Hf O O O O Hf O Hf O Hf Hf Hf O O O O O O O O O Hf P O O O O O O P O O O P O O O O O P P O O O P P P O O O", "tags": "1110111100111110000111101000101100000110110110000100000100101100011000012121212121222121221112221112222122112112122122121111221111112122122122111111111111111111111111111111", "positions_angstrom": [[1.523, 10.359, 13.191], [2.394, 7.444, 10.152], [2.166, 4.512, 9.872], [6.349, 4.383, 5.613], [6.83, 8.954, 9.177], [3.218, 7.141, 11.522], [2.002, 4.386, 11.489], [6.357, 6.406, 9.073], [3.03, 7.819, 5.965], [0.044, 4.913, 8.343], [0.032, 0.454, 9.57], [8.092, 3.686, 11.865], [8.069, 0.577, 10.232], [5.794, 4.798, 11.156], [2.712, 9.962, 12.099], [4.617, 9.996, 6.133], [5.6, 1.878, 5.619], [1.66, 4.864, 8.399], [2.139, 3.711, 7.367], [2.629, 5.76, 12.102], [7.318, 8.323, 15.83], [6.62, 3.414, 11.255], [2.453, 8.818, 9.299], [7.954, 4.515, 5.877], [6.056, 6.276, 10.648], [3.749, 8.804, 8.314], [10.024, 2.492, 7.299], [2.183, 3.877, 5.746], [6.632, 2.869, 9.719], [4.959, 3.397, 7.692], [3.818, 0.633, 12.23], [9.638, 3.301, 12.346], [3.728, 3.622, 5.316], [8.817, 10.15, 6.013], [9.662, 0.844, 5.281], [1.021, 2.878, 5.151], [1.15, 9.013, 8.312], [5.605, 2.48, 12.117], [7.477, 6.722, 11.353], [2.187, 6.271, 7.804], [0.418, 4.191, 11.842], [4.104, 2.09, 11.588], [5.723, 0.973, 8.092], [9.3, 8.697, 9.838], [2.399, 9.949, 10.485], [6.803, 7.678, 8.164], [1.872, 5.429, 5.338], [10.202, 9.527, 8.795], [5.679, 7.827, 6.995], [6.754, 7.603, 13.516], [5.149, 3.364, 6.064], [10.038, 2.383, 5.671], [9.385, 9.998, 7.514], [8.171, 4.303, 7.492], [5.798, 0.552, 6.51], [4.176, 2.063, 9.948], [9.48, 3.697, 8.24], [8.848, 3.365, 5.131], [9.87, 1.778, 11.811], [4.233, 8.568, 6.8], [7.914, 9.478, 10.253], [9.312, 2.904, 9.624], [7.244, 10.468, 6.13], [8.555, 5.945, 5.36], [9.135, 7.288, 6.08], [2.908, 3.123, 11.973], [5.354, 2.342, 8.87], [8.223, 7.359, 7.439], [0.26, 7.228, 6.257], [1.817, 6.752, 6.293], [8.934, 8.699, 5.278], [9.474, 1.424, 10.282], [-0.248, 1.899, 24.169], [1.7, 5.286, 20.129], [2.347, 3.65, 23.084], [9.098, 9.23, 20.483], [7.595, 7.149, 23.06], [3.294, 1.766, 18.406], [1.231, 5.398, 22.788], [-0.213, 7.457, 16.901], [6.476, 5.4, 22.776], [5.197, 4.268, 18.735], [3.718, 3.654, 24.557], [6.16, 10.644, 24.594], [5.012, 1.898, 24.18], [5.19, 2.733, 20.242], [2.348, 7.151, 23.081], [8.663, 4.15, 15.45], [7.593, 10.649, 23.06], [0.904, 3.647, 24.605], [-0.192, 4.482, 20.407], [-0.147, 10.854, 20.712], [1.072, 5.803, 18.276], [5.012, 5.399, 24.177], [8.962, 3.649, 24.536], [-0.243, 5.397, 24.17], [8.744, 1.766, 19.08], [3.451, 4.805, 19.355], [9.562, 3.404, 13.94], [3.757, 1.906, 22.598], [3.758, 8.9, 22.597], [6.161, 7.149, 24.591], [0.903, 7.15, 24.597], [3.669, 7.095, 17.084], [6.477, 8.899, 22.773], [9.004, 1.903, 22.579], [6.083, 10.673, 18.924], [8.031, 3.355, 20.9], [9.005, 8.903, 22.581], [8.624, 9.372, 18.416], [6.618, 5.201, 19.532], [5.014, 8.897, 24.175], [6.877, 9.553, 17.538], [6.16, 3.65, 24.593], [-0.244, 8.9, 24.168], [2.029, 7.116, 20.908], [2.346, 10.652, 23.08], [3.716, 10.652, 24.552], [0.462, 2.484, 18.75], [0.902, 10.65, 24.601], [0.073, 9.332, 17.448], [4.591, 9.464, 17.148], [3.323, 2.007, 20.333], [2.639, 10.71, 20.895], [8.963, 7.15, 24.535], [3.716, 7.151, 24.557], [1.985, 3.34, 20.954], [2.079, 8.991, 20.031], [5.938, 7.729, 18.112], [-0.454, 2.361, 20.75], [8.215, 7.308, 20.858], [8.451, 5.412, 20.274], [7.594, 3.65, 23.061], [6.858, 1.651, 19.915], [1.229, 1.902, 22.786], [9.005, 5.398, 22.583], [6.327, 2.655, 17.858], [1.232, 8.903, 22.787], [3.755, 5.404, 22.598], [7.658, 10.647, 20.978], [8.96, 10.655, 24.534], [6.476, 1.899, 22.782], [3.78, 8.262, 19.252], [3.259, 0.591, 16.808], [-0.204, 6.043, 17.458], [0.234, 8.517, 19.448], [9.063, 5.822, 18.353], [7.095, 0.734, 16.402], [3.099, 8.437, 12.487], [7.599, 9.103, 11.81], [6.9, 3.055, 15.457], [7.934, 7.71, 12.46], [4.801, 7.132, 11.134], [9.106, 3.02, 17.023], [4.832, 1.695, 16.055], [6.81, 7.165, 15.034], [7.582, 5.876, 15.146], [5.285, 6.919, 15.233], [3.142, 5.535, 15.154], [1.946, 9.813, 18.033], [5.044, 5.023, 16.831], [4.491, 8.133, 17.934], [-0.72, 2.017, 17.921], [9.255, 7.479, 13.001], [0.444, 9.549, 15.351], [-0.279, 5.154, 16.218], [6.279, 2.035, 16.409], [1.655, 10.257, 14.767], [4.207, 5.998, 16.017], [2.97, 9.609, 15.171], [1.814, 1.164, 15.443], [-0.463, 0.763, 17.14]]}, "run_times": ["melt and quench of 2 cells with the learned potential PET-MAD, 64 runs (172 atoms): 2,562 to 6,478 s each on 4 vCPUs (AMD EPYC, Intel Xeon).", "r²SCAN relaxation, 127 runs (172 atoms): 106 to 929 s each on 16 vCPUs (AMD EPYC, Intel Xeon).", "HSE06 single point, 4 runs (172 atoms): 365 to 768 s each on 16 vCPUs (AMD EPYC, Intel Xeon)."]}